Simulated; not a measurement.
{"title": "HCl breaking the last Si–O back bond of (*O)SiF₃, on amorphous SiO₂ with 1.4 free OH per nm² (after 2 HF), at site 2", "sort": "cleavage of the last back bond", "process": "chemical etching, by neutral molecules or atoms in a vacuum, with no ions, light or solvent", "equation": "(*O)SiF₃ + HCl(g) → *OH + SiClF₃(g)", "notation": "A star marks an atom that is bound to the rest of the solid, a dot a dangling bond, and (g) one molecule or atom in the gas.", "surface": "amorphous SiO₂ with 1.4 free OH per nm². On the reacting Si atom, F took the place of OH. The surface had already been through (*O)₃SiF + HF(g) → (*O)₂SiF₂ + *OH. Then came (*O)₂SiF₂ + HF(g) → (*O)SiF₃ + *OH. Each earlier step gave the lowest such product that a search found, whatever its barrier. The values are those of this slab's site 2 alone, and a glass's other sites can differ widely, even with the same formula.", "molecules": ["HCl, hydrogen chloride"], "series": [{"series": "A molecule breaks one of a surface atom's bonds (the proton's relay: none; the surface: amorphous SiO₂ with 1.4 free OH per nm²; the site: 2; the bond: to *O (a back bond); the atom's end groups: F₃; the atom's bonds to the solid: 1; the earlier steps: 2 × HF)", "what_changes": "the etchant", "here": "HCl"}, {"series": "A molecule breaks one of a surface atom's bonds (the etchant: HCl; the proton's relay: none; the atom's end groups: F₃; the atom's bonds to the solid: 1; the earlier steps: 2 × HF; the kind of bond: one to the solid)", "what_changes": "the surface and its site", "here": "amorphous SiO₂ with 1.4 free OH per nm²; site 2; (*O)SiF₃; bond to *O (a back bond)"}, {"series": "A molecule breaks one of a surface atom's bonds (the etchant: HCl; the proton's relay: none; the surface: amorphous SiO₂ with 1.4 free OH per nm²; the site: 2; the atom's end groups at first: F; the kind of bond: one to the solid; the earlier steps' gas: HF)", "what_changes": "the number of earlier steps on that atom", "here": "2, (*O)SiF₃, bond to *O (a back bond)"}], "method": {"slab": "The slab was cut from a glass that the learned potential PET-MAD-S 1.6 quenched from the melt, and that r²SCAN+rVV10 relaxed to zero stress. Its lower part is held, and the cut bonds there are capped with H or OH. That potential chose which silanols to condense, and annealed the top, and r²SCAN+rVV10 then chose among several forms. For this record DFT relaxed all but the 34 held atoms of the slab's 98 (Si₂₉H₉O₅₇F₃), in a periodic cell of 12.05 by 12.04 Å at 91° (1.45 nm²) that is 25 Å high. The cell's sides and the held atoms' places were set beforehand, with our DFT code, another plane-wave PAW code.", "dft": "Plane-wave PAW DFT in VASP 6.6.1, with a cutoff of 500 eV, the Γ point alone, Gaussian smearing of 0.01 eV and a dipole correction. Each gas is one molecule in a box, at the same cutoff. The PAW datasets are VASP's Cl_h, F_GW_new, H_GW, O_GW_new and Si, whose projectors are applied in real space on slabs. Structures were converged on r²SCAN+rVV10's own forces, to 0.03 eV/Å unless a doubt says otherwise, by our optimiser, in which a learned potential only chooses the next point. Each energy is then a single point from a fresh start, with its total moment held at a whole number. Where a closed shell on a slab had orbitals that polarise easily, or a narrow gap, a start with opposed moments was tried too, and a triplet if that won, if the gap was narrow or, in r²SCAN+rVV10, if one atom had filled and empty levels close together. A molecule with a small gap was tried at other total moments. Other methods began from r²SCAN+rVV10's moments, and on a slab kept an open shell's total. The lowest state is given, and that search can miss a lower one. The values in HSE06-D3(BJ), rev-vdW-DF2 and RPBE are such single points on r²SCAN+rVV10's structures, and not those methods' own minima or saddles. RPBE has no dispersion term, so can put a state that dispersion binds, as it does a large adsorbed molecule, far too high. Short launches in RPBE start each run, seed its spins, and print the charges of r²SCAN+rVV10's orbitals, which they then hold still. Their energies and forces, of which VASP can warn, aren't used. HSE06's exact exchange is on VASP's coarser grid (PRECFOCK = Fast), which by an estimate puts about 1% of such cases off by 0.02 to 0.05 eV, or over 10% of a small value.", "search": "Paths were searched with the potential PET-MAD (PET-MAD-S 1.6, learned from r²SCAN without spin), with D3(BJ) added. From 1 choice of reacting atoms it relaxed 154 poses with the bonds half made, tried to climb from 4 of them to saddles, and drove the bonds from 16 other starts, and found 18 paths, repeats included. 2 of the lowest paths were then tried in DFT. The record gives one that runs downhill from the gas if there is one, and otherwise the lowest, preferring those without side reactions. Each saddle has a negative curvature in DFT, and was followed down on both sides. A lower path, or another reaction altogether, may exist. Any barrier between the gas and the path's start wasn't searched for in DFT. Beside those counts, a second search from 28 new starts, with another learned potential, offered DFT one further path. The lowest product was also sought by a second search, from new starts. Adsorbed forms were then sought again, by 268 relaxations on PET-MAD, this time also keeping those in which a proton passes to a base. DFT relaxed 1 of the new forms, which gave the adsorbed complex. That further search for adsorbed forms also began on O atoms within 5.8 Å of the reacting atom, as it did in only a few like steps.", "clusters": "A value “on a cluster” is the slab's in HSE06-D3(BJ), plus the named method's less HSE06-D3(BJ)'s on H4ClF3OSi2, which is cut from each structure around the reacting atoms, with H on its 3 cut bonds. A gas is its own cluster. Those runs are PySCF's, all-electron and scalar-relativistic (X2C), with density fitting and no counterpoise correction. The functionals are in x2c-TZVPPall with added diffuse functions, and the VV10 and rVV10 terms are evaluated on densities that were converged without them. CCSD(T) is on restricted Hartree–Fock orbitals in x2c-TZVPPall, with a frozen core, and without the empty natural orbitals that MP2 and HSE06 hardly fill. MP2 adds those orbitals and the step to x2c-QZVPPall with diffuse functions, without extrapolating. Whatever the cluster leaves out, such as most of a molecule's binding by dispersion, stays the hybrid's. As a test of the cut, the change from r²SCAN+rVV10 to HSE06-D3(BJ) in the barrier differs by 0.07 eV between cluster and slab, or 5% of that value. In six steps of deposition, ωB97M-V's values on a cluster lay a mean 0.07 eV (6%) from its values on the whole slab in our DFT code, mostly binding more, and 0.19 eV (25%) for one adsorption.", "zero_point_terms": "They are harmonic, from the vibrations of 8 atoms at and around the reacting bonds, with all the others held. DFT's are from central differences of 0.03 Å, which soften the turning of an X–H, so that a free H₂'s or HF's reads up to about 200i cm⁻¹. "}, "known_errors": ["Where 17 saddles from the same search were set against experiments, mostly for small molecules on silicon and metals, r²SCAN+rVV10's energy from the gas was off by 0.38 eV on average (70% of their mean size), and too low in 16. Against seven measured activation energies of eliminations from silanes, halodisilanes and germanes in the gas, r²SCAN+rVV10 with zero-point terms was off by 0.18 eV on average (8%), and missed our mark on the changes between like reactions (0.28 eV off, or about 100% of their mean size). On those molecules ωB97M-V (7%) and CCSD(T) (5%) met our marks. The highest step of one atom's removal didn't predict the measured activation energies of eight whole etches of Si and SiO₂, and missed our mark. Three of those, all by halogens or their atoms, had a stage for which no path to a stable product was found, and the other five were off by 0.8 eV on average (about 80%). These checks, and any counts of repeated searches, are from calculations in our DFT code, another code. The quickest 26 of 28 steps that were searched afresh in both codes had the same sort of outcome, though in one a search found only a part of the path. Their r²SCAN+rVV10 barriers and other energies differed by a mean 0.018 eV (under 2%), and by at most 0.05 eV but for two reaction energies (0.13 and 0.28 eV), whose searches probably found different products. The other 2 weren't compared.", "In a random 44 steps with a whole barrier, a harder search from another seed moved that by a mean 0.04 eV (3%), and lowered no highest saddle by over 0.05 eV, but in two it found only a barrier 0.3 or 0.5 eV (5 or 48%) higher. Of eight with a partial or stray path, it lowered one by 1.05 eV (75% of those barriers' mean). Of 11 with no barrier, it gave a saddle in one. ", "Energies are electronic ones, extrapolated to no smearing, with no zero-point, thermal or entropy terms and no spin–orbit coupling. They hold for this slab and coverage, and the slab's size wasn't varied for this case.", "A lower adsorbed form may still lie nearby. ", "A surface that earlier steps prepared may not be in its lowest form. "], "doubts": ["This is one patch of 1.5 nm² of one glass, whose sites differ from each other and from other patches'. It has strained small rings, and hollows about 5 Å deep. Its two silanols are a vicinal pair, with no hydrogen bond. One top Si is strongly flattened, and may be unusually reactive."], "reacting_bonds": {"mechanism_searched": "The reacting Si atom gains Cl, and the O atom from which it parts gains H.", "site_and_mechanism": "directly", "bonds_to_form": ["Si72–Cl99", "O70–H100"], "bonds_to_break": ["Cl99–H100", "Si72–O70"]}, "outcome": "Two saddles were found on the path.", "values": [{"quantity": "barrier", "definition": "The energy of saddle 1 less that of the adsorbed complex. It's the path's largest rise from a minimum to a later saddle. The path itself starts 0.34 eV above the latter, and no barrier between those two was calculated.", "eV": {"r²SCAN+rVV10": 1.36, "CCSD(T) on a cluster": 1.75, "HSE06-D3(BJ)": 1.51, "rev-vdW-DF2": 1.37, "RPBE": 1.61, "ωB97M-V on a cluster": 1.6}, "agreement": "The slab's 3 methods with dispersion span 0.15 eV, or 11% of r²SCAN+rVV10's value.", "zero_point_term_to_add_eV": {"r²SCAN+rVV10": -0.06}}, {"quantity": "saddle's energy from the gas", "definition": "The energy of saddle 1 less that of the reactants apart. It's negative where the saddle lies below the gas's level.", "eV": {"r²SCAN+rVV10": 0.91, "CCSD(T) on a cluster": 1.33, "HSE06-D3(BJ)": 1.07, "rev-vdW-DF2": 0.94, "RPBE": 1.65, "ωB97M-V on a cluster": 1.17}, "agreement": "The slab's 3 methods with dispersion agree on the sign, and span 0.16 eV, or 18% of r²SCAN+rVV10's value. RPBE, without dispersion, has the same sign as r²SCAN+rVV10.", "zero_point_term_to_add_eV": {"r²SCAN+rVV10": 0.0}}, {"quantity": "reverse barrier", "definition": "The energy of saddle 1 less that of the path's end. It's the largest such rise on the way back from the path's end.", "eV": {"r²SCAN+rVV10": 0.81, "CCSD(T) on a cluster": 1.07, "HSE06-D3(BJ)": 0.93, "rev-vdW-DF2": 0.82, "RPBE": 1.24, "ωB97M-V on a cluster": 1.01}, "agreement": "The slab's 3 methods with dispersion span 0.12 eV, or 15% of r²SCAN+rVV10's value.", "zero_point_term_to_add_eV": {"r²SCAN+rVV10": -0.12}}, {"quantity": "largest rise", "definition": "Each method's own largest rise from one state to a later one, between the reactants and the products, among the states that it calculated. In r²SCAN+rVV10 it's from the adsorbed complex to saddle 1.", "eV": {"r²SCAN+rVV10": 1.36, "CCSD(T) on a cluster": 1.75, "HSE06-D3(BJ)": 1.51, "rev-vdW-DF2": 1.37, "RPBE": 1.65, "ωB97M-V on a cluster": 1.6}, "agreement": "The slab's 3 methods with dispersion span 0.15 eV, or 11% of r²SCAN+rVV10's value.", "zero_point_term_to_add_eV": {"r²SCAN+rVV10": -0.06}}, {"quantity": "adsorption energy", "definition": "The energy of the adsorbed complex less that of the reactants apart. It's negative where the gas binds, before it reacts. Only places near the reacting sites were searched.", "eV": {"r²SCAN+rVV10": -0.45, "CCSD(T) on a cluster": -0.43, "HSE06-D3(BJ)": -0.44, "rev-vdW-DF2": -0.42, "RPBE": 0.04, "ωB97M-V on a cluster": -0.43}, "agreement": "The slab's 3 methods with dispersion agree on the sign, and span 0.03 eV, or 7% of r²SCAN+rVV10's value. RPBE, without dispersion, has the opposite sign to r²SCAN+rVV10.", "zero_point_term_to_add_eV": {"r²SCAN+rVV10": 0.06}}, {"quantity": "reaction energy", "definition": "The energy of the products apart less that of the reactants apart. It's negative where the step releases energy. The surface after was relaxed from this path's end, and may not be in its lowest form.", "eV": {"r²SCAN+rVV10": 0.55, "CCSD(T) on a cluster": 0.69, "HSE06-D3(BJ)": 0.58, "rev-vdW-DF2": 0.49, "RPBE": 0.23, "ωB97M-V on a cluster": 0.62}, "agreement": "The slab's 3 methods with dispersion agree on the sign, and span 0.09 eV, or 16% of r²SCAN+rVV10's value. RPBE, without dispersion, has the same sign as r²SCAN+rVV10.", "zero_point_term_to_add_eV": {"r²SCAN+rVV10": 0.1}}, {"quantity": "reaction energy to the lowest product found", "definition": "The same equation's energy, to the lowest product of a separate search over sites and conformers, which a learned potential proposed and DFT relaxed. No path to that product was calculated. This case's series take this value. Its route or site: directly. In it O70 is bonded to H100 and Si79; H100 is bonded to O70.", "eV": {"r²SCAN+rVV10": 0.44, "HSE06-D3(BJ)": 0.45, "rev-vdW-DF2": 0.35, "RPBE": 0.01}, "agreement": "The slab's 3 methods with dispersion agree on the sign, and span 0.10 eV, or 23% of r²SCAN+rVV10's value."}, {"quantity": "reaction energy before anything leaves", "definition": "The energy of the path's end less that of the reactants apart.", "eV": {"r²SCAN+rVV10": 0.1, "CCSD(T) on a cluster": 0.25, "HSE06-D3(BJ)": 0.14, "rev-vdW-DF2": 0.12, "RPBE": 0.42, "ωB97M-V on a cluster": 0.16}, "agreement": "The slab's 3 methods with dispersion agree on the sign, and span 0.04 eV. RPBE, without dispersion, has the same sign as r²SCAN+rVV10.", "zero_point_term_to_add_eV": {"r²SCAN+rVV10": 0.12}}, {"quantity": "desorption energy of what leaves", "definition": "The energy of the products apart less that of the path's end. It includes the surface's relaxation afterwards, and no barrier to it was searched for.", "eV": {"r²SCAN+rVV10": 0.45, "CCSD(T) on a cluster": 0.43, "HSE06-D3(BJ)": 0.44, "rev-vdW-DF2": 0.37, "RPBE": -0.19, "ωB97M-V on a cluster": 0.46}, "agreement": "The slab's 3 methods with dispersion agree on the sign, and span 0.08 eV, or 18% of r²SCAN+rVV10's value. RPBE, without dispersion, has the opposite sign to r²SCAN+rVV10.", "zero_point_term_to_add_eV": {"r²SCAN+rVV10": -0.02}}], "rate_constants": {"about": "log₁₀ of rates in s⁻¹ over one saddle at one site, by harmonic transition-state theory. Each takes its method's energies, and r²SCAN+rVV10's quantum vibrations of the atoms that the zero-point terms cover, with those under 50 cm⁻¹ raised to that. The spread is that of the methods with dispersion. It isn't the whole error, since tunnelling, other paths, anharmonic motion and the other atoms' entropy are left out. None is given where a barrier is too low for the theory, or from a molecule that the method binds by under 3kT. They haven't been checked against measurements, and aren't rates of growth or etching.", "tables": [{"of": "From the gas over saddle 1. It's for a free site and an ideal gas at 1 Torr, and holds while adsorbed molecules mostly desorb again. None is given where they would mostly fill the site.", "rates": [{"celsius": 25, "log10_per_second": {"r²SCAN+rVV10": -13.2, "CCSD(T) on a cluster": -20.3, "HSE06-D3(BJ)": -15.9, "rev-vdW-DF2": -13.8, "RPBE": -25.8, "ωB97M-V on a cluster": -17.6}, "spread_in_decades": 7.1}, {"celsius": 250, "log10_per_second": {"r²SCAN+rVV10": -6.8, "CCSD(T) on a cluster": -10.8, "HSE06-D3(BJ)": -8.3, "rev-vdW-DF2": -7.1, "RPBE": -14.0, "ωB97M-V on a cluster": -9.3}, "spread_in_decades": 4.0}, {"celsius": 600, "log10_per_second": {"r²SCAN+rVV10": -3.2, "CCSD(T) on a cluster": -5.6, "HSE06-D3(BJ)": -4.1, "rev-vdW-DF2": -3.4, "RPBE": -7.5, "ωB97M-V on a cluster": -4.7}, "spread_in_decades": 2.4}]}, {"of": "From the adsorbed complex over saddle 1. The molecule can desorb instead, so this doesn't rank gases by how readily they react.", "rates": [{"celsius": 25, "log10_per_second": {"r²SCAN+rVV10": -10.2, "CCSD(T) on a cluster": -16.9, "HSE06-D3(BJ)": -12.8, "rev-vdW-DF2": -10.4, "RPBE": null, "ωB97M-V on a cluster": -14.4}, "spread_in_decades": 6.7}, {"celsius": 250, "log10_per_second": {"r²SCAN+rVV10": -0.9, "CCSD(T) on a cluster": -4.7, "HSE06-D3(BJ)": -2.3, "rev-vdW-DF2": -0.9, "RPBE": null, "ωB97M-V on a cluster": -3.2}, "spread_in_decades": 3.8}, {"celsius": 600, "log10_per_second": {"r²SCAN+rVV10": 4.1, "CCSD(T) on a cluster": 1.9, "HSE06-D3(BJ)": 3.3, "rev-vdW-DF2": 4.1, "RPBE": null, "ωB97M-V on a cluster": 2.7}, "spread_in_decades": 2.2}]}, {"of": "Backwards from the path's end over saddle 1. The molecule can desorb instead, so this doesn't rank gases by how readily they react.", "rates": [{"celsius": 25, "log10_per_second": {"r²SCAN+rVV10": 0.0, "CCSD(T) on a cluster": -4.5, "HSE06-D3(BJ)": -2.0, "rev-vdW-DF2": -0.3, "RPBE": null, "ωB97M-V on a cluster": -3.4}, "spread_in_decades": 4.5}, {"celsius": 250, "log10_per_second": {"r²SCAN+rVV10": 4.9, "CCSD(T) on a cluster": 2.4, "HSE06-D3(BJ)": 3.8, "rev-vdW-DF2": 4.8, "RPBE": null, "ωB97M-V on a cluster": 3.0}, "spread_in_decades": 2.5}, {"celsius": 600, "log10_per_second": {"r²SCAN+rVV10": 7.5, "CCSD(T) on a cluster": 6.0, "HSE06-D3(BJ)": 6.9, "rev-vdW-DF2": 7.5, "RPBE": null, "ωB97M-V on a cluster": 6.4}, "spread_in_decades": 1.5}]}]}, "notes": ["Where two minima follow each other on the path, the saddle between them wasn't located. They can differ in conformation or in bonding."], "states": {"about": "All of these are r²SCAN+rVV10's, unless a key names another method. An atom's number is its place in the cell, and a bonded neighbour is any atom within about 1.3 times the sum of the covalent radii, which at a saddle can be a mere contact. Energies count from the surface before the step, with any arriving gas far away. An imaginary wavenumber is from DFT's curvature along a direction that the optimiser's model gave, so its size is roughly a lower limit. Stiff vibrations are the harmonic ones above 1300 cm⁻¹, of the atoms around the reacting bonds alone. A slab's gap and edges are those of the whole thin slab at its k-points, surface states and underside included, so they aren't the material's own. Where a molecule has no bound empty level, its LUMO is a state of its box. The dipole is the whole cell's, and is positive where its positive end is on top. Bader's charges are from VASP's smooth valence density, in basins that critic2 found, and in tests lay up to 0.23 e from those of our DFT code (about 6% of Si's, and 10% of H's). ", "in_order": [{"state": "the surface before the step", "is": "a minimum", "lengths_Å": {"Si72–O70": 1.59}, "bonded_neighbours_Å": {"O70": "Si72 1.59, Si79 1.62", "Si72": "F94 1.56, F95 1.57, F97 1.58, O70 1.59"}, "bader_charges_e": {"O70": -1.62, "Si72": 3.29}, "gap_eV": {"r²SCAN+rVV10": 5.93, "HSE06-D3(BJ)": 7.06}, "band_edges_from_the_vacuum_eV": {"r²SCAN+rVV10": {"highest_filled": -8.31, "lowest_empty": -2.38}, "HSE06-D3(BJ)": {"highest_filled": -9.25, "lowest_empty": -2.19}}, "dipole_e_Å": -0.7, "angles_deg": {"Si72–O70–Si79": 143}}, {"state": "the arriving gas", "is": "a molecule of HCl", "lengths_Å": {"Cl99–H100": 1.28}, "stiff_vibrations_per_cm": [2979], "bonded_neighbours_Å": {"Cl99": "H100 1.28", "H100": "Cl99 1.28"}, "bader_charges_e": {"Cl99": -0.3, "H100": 0.3}, "homo_lumo_gap_eV": {"r²SCAN+rVV10": 7.79, "HSE06-D3(BJ)": 8.3}}, {"state": "the adsorbed complex", "is": "a minimum off the path, the lowest that was found with the gas whole, which may lie at another site", "energy_eV": -0.45, "lengths_Å": {"Cl99–H100": 1.3, "H100–O60": 1.87, "Cl99–H96": 2.29}, "stiff_vibrations_per_cm": [2625], "bonded_neighbours_Å": {"O60": "H98 0.97, Si46 1.63", "H96": "O91 0.97", "Cl99": "H100 1.30", "H100": "Cl99 1.30"}, "bader_charges_e": {"O60": -1.48, "H96": 0.68, "Cl99": -0.38, "H100": 0.38, "sum over the atoms from the gas": 0.01}, "gap_eV": {"r²SCAN+rVV10": 5.95, "HSE06-D3(BJ)": 7.1}, "dipole_e_Å": -0.75}, {"state": "the path's start", "is": "a minimum", "energy_eV": -0.11, "lengths_Å": {"Si72–Cl99": 4.3, "O70–H100": 2.29, "Cl99–H100": 1.28, "Si72–O70": 1.62}}, {"state": "saddle 1", "is": "a saddle", "energy_eV": 0.91, "lengths_Å": {"Si72–Cl99": 2.46, "O70–H100": 1.23, "Cl99–H100": 1.53, "Si72–O70": 1.72}, "angles_deg": {"H100–Cl99–Si72": 60, "O70–Si72–Cl99": 73, "Cl99–H100–O70": 135, "Si72–O70–H100": 92}, "imaginary_wavenumber_per_cm": 719, "stiff_vibrations_per_cm": [1554], "bonded_neighbours_Å": {"O70": "H100 1.23, Si79 1.67, Si72 1.72", "Si72": "F95 1.57, F94 1.59, F97 1.61, O70 1.72, Cl99 2.46", "Cl99": "H100 1.53, Si72 2.46", "H100": "O70 1.23, Cl99 1.53"}, "bader_charges_e": {"O70": -1.55, "Si72": 3.24, "Cl99": -0.58, "H100": 0.55}, "gap_eV": {"r²SCAN+rVV10": 5.87, "HSE06-D3(BJ)": 7.0}, "dipole_e_Å": -0.87}, {"state": "intermediate 1", "is": "a minimum", "energy_eV": 0.4, "lengths_Å": {"Si72–Cl99": 2.08, "O70–H100": 0.97, "Cl99–H100": 2.35, "Si72–O70": 1.94}}, {"state": "intermediate 2", "is": "a minimum", "energy_eV": 0.39, "lengths_Å": {"Si72–Cl99": 2.05, "O70–H100": 0.97, "Cl99–H100": 2.48, "Si72–O70": 2.03}}, {"state": "saddle 2", "is": "a saddle", "energy_eV": 0.85, "lengths_Å": {"Si72–Cl99": 2.14, "O70–H100": 0.98, "Cl99–H100": 2.21, "Si72–O70": 1.9}, "angles_deg": {"H100–Cl99–Si72": 65, "O70–Si72–Cl99": 83, "Cl99–H100–O70": 107, "Si72–O70–H100": 103}, "stiff_vibrations_per_cm": [3481], "bonded_neighbours_Å": {"O70": "H100 0.98, Si79 1.71, Si72 1.90", "Si72": "F94 1.57, F95 1.59, F97 1.66, O70 1.90, Cl99 2.14", "Cl99": "Si72 2.14", "H100": "O70 0.98"}, "bader_charges_e": {"O70": -1.55, "Si72": 3.22, "Cl99": -0.73, "H100": 0.72}, "gap_eV": {"r²SCAN+rVV10": 5.86, "HSE06-D3(BJ)": 6.83}, "dipole_e_Å": -0.92}, {"state": "the path's end", "is": "a minimum", "energy_eV": 0.1, "lengths_Å": {"Si72–Cl99": 1.99, "O70–H100": 0.97, "Cl99–H100": 4.03, "Si72–O70": 3.02}, "stiff_vibrations_per_cm": [3694], "bonded_neighbours_Å": {"O70": "H100 0.97, Si79 1.62", "Si72": "F94 1.56, F95 1.57, F97 1.58, Cl99 1.99", "Cl99": "Si72 1.99", "H100": "O70 0.97"}, "bader_charges_e": {"O70": -1.5, "Si72": 3.21, "Cl99": -0.72, "H100": 0.69}, "gap_eV": {"r²SCAN+rVV10": 5.96, "HSE06-D3(BJ)": 7.11}, "dipole_e_Å": -0.72}, {"state": "the surface after the step", "is": "a minimum", "lengths_Å": {"O70–H100": 0.97}, "stiff_vibrations_per_cm": [3731], "bonded_neighbours_Å": {"O70": "H100 0.97, Si79 1.62", "H100": "O70 0.97"}, "bader_charges_e": {"O70": -1.49, "H100": 0.68}, "gap_eV": {"r²SCAN+rVV10": 5.97, "HSE06-D3(BJ)": 7.1}, "band_edges_from_the_vacuum_eV": {"r²SCAN+rVV10": {"highest_filled": -8.3, "lowest_empty": -2.33}, "HSE06-D3(BJ)": {"highest_filled": -9.24, "lowest_empty": -2.14}}, "dipole_e_Å": -0.72}, {"state": "the leaving gas", "is": "a molecule of SiClF₃", "lengths_Å": {"Si72–Cl99": 2.0}, "bonded_neighbours_Å": {"Si72": "F95 1.57, F97 1.57, F94 1.57, Cl99 2.00", "Cl99": "Si72 2.00"}, "bader_charges_e": {"Si72": 3.22, "Cl99": -0.73}, "homo_lumo_gap_eV": {"r²SCAN+rVV10": 8.68, "HSE06-D3(BJ)": 9.22}}]}, "structures": {"about": "Positions in Å of the reacting groups and the atoms that hold them, with the vacuum along +z. The minima and saddles are r²SCAN+rVV10's. The slab is periodic in its plane, so two bonded atoms may be printed a cell apart.", "the path's start": "O70 10.00 6.78 15.41; Si72 8.93 5.65 15.84; Si79 11.59 6.52 15.12; F94 7.47 6.16 15.66; F95 9.12 5.27 17.34; F97 9.30 4.37 14.98; Cl99 9.31 9.74 17.10; H100 9.71 8.90 16.22", "saddle 1": "O70 9.90 7.01 15.13; Si72 8.55 6.16 15.79; Si79 11.50 6.55 15.06; F94 7.01 5.89 15.53; F95 8.77 6.17 17.34; F97 9.12 4.72 15.33; Cl99 7.93 8.53 15.69; H100 9.33 8.09 15.25", "saddle 2": "O70 9.92 7.43 15.14; Si72 8.38 7.09 16.22; Si79 11.45 6.67 15.10; F94 7.13 7.27 15.27; F95 8.00 6.67 17.70; F97 8.77 5.52 15.84; Cl99 8.67 9.13 16.78; H100 10.00 8.41 15.17", "the path's end": "O70 9.90 7.76 14.57; Si72 7.58 7.88 16.49; Si79 11.23 6.89 14.91; F94 7.25 8.63 15.16; F95 6.27 7.89 17.36; F97 7.88 6.36 16.19; Cl99 9.06 8.72 17.52; H100 9.67 7.83 13.63"}, "run_times": ["search for the lowest product with the learned potential PET-MAD and D3(BJ), 3 runs (96 to 100 atoms): 531 to 661 s each on 16 vCPUs (AMD EPYC).", "relaxations with the learned potential PET-MAD and D3(BJ) (98 atoms): 510 s on 8 vCPUs (AMD EPYC).", "search for the step's paths with the learned potential PET-MAD and D3(BJ) (100 atoms): 2,190 s on 16 vCPUs (AMD EPYC).", "starts for a second search with the learned potential PET-MAD and D3(BJ) (100 atoms): 487 s on 8 vCPUs (AMD EPYC).", "searches for saddles and their ends with a learned potential, and not DFT (100 atoms): 65 s on one shared H100.", "single points on a second search's paths with the learned potential PET-MAD and D3(BJ) (100 atoms): 79 s on 4 vCPUs (Intel Xeon).", "first guesses at the step's saddles with the learned potential PET-MAD and D3(BJ) (100 atoms): 618 s on 16 vCPUs (AMD EPYC).", "relaxations with a learned potential, and not DFT (95 atoms): 37 s on one shared H100.", "checks of the proposed structures with the learned potential PET-MAD and D3(BJ) (100 atoms): 60 s on 8 vCPUs (AMD EPYC).", "search for adsorbed complexes with the learned potential PET-MAD and D3(BJ), 2 runs (100 atoms): 512 to 552 s each on 16 vCPUs (Intel Xeon).", "single points of a molecule or a capped cluster in HSE06-D3(BJ), ωB97M-V, r²SCAN+rVV10, in a triple-zeta basis, in PySCF, 8 runs (2 to 11 atoms): 6 to 64 s each on 8 vCPUs (AMD EPYC).", "CCSD(T) of a molecule or a capped cluster in a triple-zeta basis, with MP2 in a quadruple-zeta one, in PySCF, 4 runs (2 to 9 atoms): 8 to 67 s each on 8 vCPUs (AMD EPYC).", "CCSD(T) of a molecule or a capped cluster in a triple-zeta basis, with MP2 in a quadruple-zeta one, in PySCF, 4 runs (11 atoms): 163 to 197 s each on 16 vCPUs (AMD EPYC)."]}